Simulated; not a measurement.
{"formula": "Nd2O2S", "space_group": "P-3m1", "property": "band gap", "method": {"name": "HSE06, without phonons or spin–orbit coupling", "program": "our DFT code", "known_error": "In our tests on six semiconductors with 4f electrons in the core, HSE06's gap was narrower than the measured one, mostly an edge of absorption, by 0.35 eV on average and by up to 0.6."}, "notes": ["Real 4f levels can lie within the gap, and absorb light below it.", "The remaining notes are on the crystal's structure and ground state.", "Nd is calculated as trivalent, with its 4f electrons held in the core, so their moment and levels are left out. Its PAW file is pslibrary's, regenerated with an added f projector that was set by agreement with VASP."], "structure": {"cell": {"a": 3.971, "c": 6.836}, "sites": [["Nd", "2d", "1/3", "2/3", 0.2808], ["O", "2d", "1/3", "2/3", 0.629], ["S", "1a", 0, 0, 0]], "relaxed_in": "r²SCAN", "starting_structure": "a measured one from the Crystallography Open Database"}, "values": {"band_gap_eV": 3.93, "gap_type": "indirect", "valence_top_at": "A", "conduction_bottom_at": "K", "least_direct_gap_eV": 4.49, "least_direct_gap_at": "Γ"}, "measured": ["The measured optical gap is 4.28 eV, at an unstated temperature, taken here to be of the form with space group P-3m1 (Osseni et al., Journal of Solid State Chemistry, 2022). The calculation holds the 4f electrons of Nd in the core, and so leaves out their levels, which may set a measured gap.", "A measured optical gap includes the effect of vibrations, which usually narrow it, by as much as 1 eV in the widest gaps. The exciton's binding lowers it too, and only some calculations include that. It can lie above a calculated one where the gap is indirect or forbidden, or where it is read from a Tauc plot, which depends on the kind of transition that is assumed.", "Measured: band gap 4.28 eV (optical band gap)."], "ground_state": {"method": "r²SCAN", "program": "our DFT code", "energy_above_hull_meV_per_atom": 0, "band_gap_eV": 3.21, "magnetic_order_without_4f_moments": "none"}, "run_times": {"this_property": ["Our DFT code, HSE06 single point with band energies (5 atoms, 75 k-points, bands at 3 k-points): 15 s on 16 vCPUs (AMD EPYC)."]}}